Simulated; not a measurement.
{"series": "cyclo[CH(O)CHCH2CH2CHCH]*, on the clean faces of conductors", "what_changes": "the face", "about": "These values are gathered from the members' own records, and the series may have further members that aren't given here. A pair of members is compared in the methods that have both. The methods disagree on it if two put it in opposite orders, each by more than any stated margin, and it's otherwise too close to tell if one is within that margin. Signs are counted likewise. A percentage is null where the mean size is within the margin. Agreement between methods doesn't show that they're right.", "quantities": [{"quantity": "the energy of H2O(g) + 6 CH4(g) → cyclo[CH(O)CHCH2CH2CHCH]* + 9 H2(g), in eV", "methods_and_checks": ["Plane-wave PAW DFT. rev-vdW-DF2 made the structures and vibrations, from starts that learned potentials proposed, and r²SCAN+rVV10, optB88-vdW and RPBE are single points on those structures. optB88-vdW is close kin to rev-vdW-DF2, so their agreement shows little, and RPBE has no dispersion, so it binds large fragments too weakly. A star marks what is adsorbed. Each fragment is alone in its cell on a clean face, where a film that grows is crowded and rough. Energies are electronic, with no zero-point energy unless they say so. Against 9 binding energies of H, O and small molecules on Ru, Rh and Ir, derived from measurements, the mean absolute error was 0.33 eV (29% of the mean size) in rev-vdW-DF2, 0.49 (43%) in r²SCAN+rVV10, 0.33 (29%) in optB88-vdW and 0.29 (25%) in RPBE. In rev-vdW-DF2, all of them were too strong. RPBE's error is mostly that of NH₃ and two alkanes, which it binds too weakly or not at all. In rev-vdW-DF2, 7 differences between them of over 0.2 eV (0.61 on average) were 25% off, and 100% had the right sign. So rev-vdW-DF2 missed our pass mark (0.2 eV and 25%, with differences under 50% off and 85% right in sign). Trends between faces are barely tested. No measured case had a halogen, a precursor or a large ligand, or was on Mo or a compound."], "members": [{"member": "Ir(100)", "rev-vdW-DF2": 4.32, "r²SCAN+rVV10": 4.71, "optB88-vdW": 4.32, "RPBE": 7.08}, {"member": "Ir(111)", "rev-vdW-DF2": 5.02, "r²SCAN+rVV10": 5.42, "optB88-vdW": 5.04, "RPBE": 7.8}, {"member": "Ir(211)", "rev-vdW-DF2": 4.46, "r²SCAN+rVV10": 4.92, "optB88-vdW": 4.45, "RPBE": 6.92}, {"member": "Rh(100)", "rev-vdW-DF2": 4.75, "r²SCAN+rVV10": 5.15, "optB88-vdW": 4.71, "RPBE": 7.51}, {"member": "Rh(211)", "rev-vdW-DF2": 5.1, "r²SCAN+rVV10": 5.59, "optB88-vdW": 5.06, "RPBE": 7.73}], "agreement": {"margin": 0.05, "all methods but RPBE": {"on_each_member's_sign": {"agree": 5, "disagree": 0}, "on_each_pair's_order": {"agree": 9, "disagree": 0, "too_close_to_tell": 1}}, "all methods": {"on_each_member's_sign": {"agree": 5, "disagree": 0}, "on_each_pair's_order": {"agree": 8, "disagree": 2}}, "r²SCAN+rVV10 against rev-vdW-DF2": {"on_each_member's_sign": {"agree": 5, "disagree": 0}, "on_each_pair's_order": {"agree": 10, "disagree": 0}, "mean_difference": 0.428, "mean_absolute_difference_as_percent_of_the_mean_size": 9.0, "mean_absolute_difference_in_changes_between_members_as_percent_of_their_mean_size": 12.3}, "optB88-vdW against rev-vdW-DF2": {"on_each_member's_sign": {"agree": 5, "disagree": 0}, "on_each_pair's_order": {"agree": 9, "disagree": 0, "too_close_to_tell": 1}, "mean_difference": -0.014, "mean_absolute_difference_as_percent_of_the_mean_size": 0.5, "mean_absolute_difference_in_changes_between_members_as_percent_of_their_mean_size": 7.5}, "RPBE against rev-vdW-DF2": {"on_each_member's_sign": {"agree": 5, "disagree": 0}, "on_each_pair's_order": {"agree": 8, "disagree": 2}, "mean_difference": 2.68, "mean_absolute_difference_as_percent_of_the_mean_size": 56.6, "mean_absolute_difference_in_changes_between_members_as_percent_of_their_mean_size": 36.3}}}]}